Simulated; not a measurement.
{"formula": "Sc12Co6Ag", "space_group": "Im-3", "property": "relaxed structure and formation energy", "method": {"name": "r²SCAN", "program": "dft", "known_error": "On magnetic metals in our tests, it missed measured formation enthalpies by 0.08 eV per atom and volumes by 2% on average. Its competing phases and elements may have used any of our builds. Put on one zero, their energies agreed within 0.13 meV per atom in nine of ten, but about one magnetic run in fifty ended in another state."}, "notes": ["A learned potential took the relaxation's first steps, and DFT finished it. No distortion of lower symmetry was looked for, except any that an order of spins or orbitals brings, so the crystal may be unstable against one.", "The hull is built from a list of measured and predicted phases of these elements, in the same method. Most of those were relaxed by a learned potential and then loosely by DFT, which in a few left the potential's cell as it was.", "In our tests the cohesive energies of 22 transition metals missed by 0.4 eV per atom on average, and a compound carries its elements' errors in proportion.", "The states at the Fermi level are averaged over about 0.1 eV.", "The formation energy is relative to hcp Sc (ferromagnetic in r²SCAN, unlike the real metal; the moments lower that metal by about 40 meV per Sc atom), ferromagnetic fcc Co (lower in r²SCAN than its usual form) and fcc Ag.", "Our list of phases has no other structure of this formula, so none was compared.", "r²SCAN puts the magnetic metals Cr, Fe and Co too low in energy beside many of their compounds, so one that has been made can seem unstable, most of all where that element is among its competing phases. In our tests, the formation energies of CoSb, Co₂P, Zr₂Co, HfCo₂, FeGe, FeSi and Cr₃Si lay about 0.1 to 0.2 eV per atom above measured ones, but those of Pt's alloys with Cr or Fe (CrPt₃, FePt, FePt₃ and Fe₃Pt) lay about as far below.", "r²SCAN can give a metal moments that are too large, or that the real one lacks, and can choose the wrong order."], "values": {"formation_energy_eV_per_atom": -0.152, "energy_above_hull_meV_per_atom": 72, "cohesive_energy_eV_per_atom": 4.34, "band_gap_eV": 0.0, "states_at_fermi_level_per_eV_per_atom": 0.72, "unenhanced_sommerfeld_coefficient_mJ_per_K2_per_mol_of_atoms": 1.7, "density_g_per_cm3": 4.63, "volume_Å3_per_atom": 18.9, "magnetic_order": "ferrimagnetic", "kind_of_order_is_decided_in_this_method": true, "net_moment_μB_per_formula_unit": 1.09, "dimensions_of_bonding": 3, "is_polar": false, "nearest_neighbours_Å": {"Co–Co": 2.14, "Sc–Co": 2.46, "Sc–Ag": 3.18}, "neighbours": {"Sc": "4 Co (1 at 2.46, 2 at 2.75 and 1 at 3.15 Å), 1 Ag at 3.18 Å and 9 Sc (4 at 3.28, 4 at 3.30 and 1 at 3.51 Å)", "Co": "1 Co at 2.14 Å and 8 Sc (2 at 2.46, 4 at 2.75 and 2 at 3.15 Å)", "Ag": "12 Sc at 3.18 Å [icosahedron]"}, "lowest_mixture_of_other_formulas": [{"formula": "ScCo", "space_group": "Pm-3m", "share_of_atoms": 0.421, "formation_energy_eV_per_atom": -0.295, "structure_is_from": "the Materials Project"}, {"formula": "Sc3Co2Ag", "space_group": "P4/mmm", "share_of_atoms": 0.316, "formation_energy_eV_per_atom": -0.317, "structure_is_by_analogy": true}, {"formula": "Sc", "share_of_atoms": 0.263}], "energy_above_that_mixture_meV_per_atom": 72}, "structure": {"cell": {"a": 8.955}, "sites": [["Sc", "24g", 0, 0.196, 0.2959], ["Co", "12e", 0.1193, 0, 0.5], ["Ag", "2a", 0, 0, 0]], "relaxed_in": "r²SCAN", "before_relaxation": {"source": "a calculated one from the Alexandria database", "space_group": "Im-3", "cell": {"a": 8.957}, "sites": [["Sc", "24g", 0, 0.1975, 0.296], ["Co", "12e", 0.1206, 0, 0.5], ["Ag", "2a", 0, 0, 0]]}}, "run_times": {"relaxation_and_ground_state": ["The learned potential PET-OMat, first guess at the structure, which DFT may not use (19 atoms): 10 s on 4 vCPUs (AMD EPYC).", "r²SCAN single point, 4 runs (19 atoms): from 15 s (5×5×5 k-mesh, light settings) to 56 s (108 k-points, spin-polarised, light settings) on 4 vCPUs, summing to 2.1 min.", "r²SCAN single point, 6 runs (spin-polarised): from 14 s (19 atoms, 5×5×5 k-mesh, light settings) to 97 s (38 atoms, 54 k-points, light settings) on 16 vCPUs, summing to 5.2 min.", "r²SCAN relaxation, 3 runs (spin-polarised, 5 steps): from 15 s (19 atoms, 5×5×5 k-mesh) to 56 s (38 atoms, 54 k-points) on 16 vCPUs (AMD EPYC), summing to 1.7 min.", "r²SCAN single point, 2 runs (spin-polarised, light settings): 77 s (38 atoms, 54 k-points) and 1.8 min (19 atoms, 5×5×5 k-mesh) on 16 vCPUs (AMD EPYC).", "r²SCAN single point with band energies, 3 runs (19 atoms, 256 k-points, spin-polarised): from 67 s (bands at 76 k-points) to 94 s (bands at 59 k-points) on 16 vCPUs (Intel Xeon), summing to 3.9 min.", "Together these used 3.8 vCPU-hours."]}}